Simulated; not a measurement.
{"formula": "Ag2Cr2GeS6", "space_group": "C2/m", "property": "Bader charges", "method": {"name": "r²SCAN, with Bader's analysis of the density", "program": "our DFT code", "known_error": "In our tests on over 100 crystals, our DFT code's and VASP's mean charges of an element differed by 0.01 e in the median, and by about 0.3 e at most, in perchlorates, where our DFT code's match a calculation with all the electrons."}, "notes": ["A Bader charge is not an oxidation state: in a salt it's usually smaller, and in an alloy it also counts how the atoms share the space.", "Our own script averages the atoms' charges, and gives any maximum of the density on a bond between two like atoms of a non-metal or metalloid to those atoms.", "The remaining notes are on the crystal's structure and ground state.", "r²SCAN can choose the wrong magnetic order, or give one to a crystal that really has none."], "caution": "The crystal's structure or ground state is in some doubt; see the notes after the results.", "structure": {"cell": {"a": 6.087, "b": 10.418, "c": 7.274, "beta": 98.67}, "sites": [["Ag", "4g", 0, 0.1601, 0], ["Cr", "4h", 0, 0.3409, 0.5], ["Ge", "2c", 0, 0, 0.5], ["S", "4i", 0.3583, 0, 0.6863], ["S", "8j", 0.1359, 0.1687, 0.3215]], "relaxed_in": "r²SCAN", "starting_structure": "a calculated one from the Alexandria database"}, "values": {"mean_charges_e": {"Ag": 0.41, "Cr": 1.42, "Ge": 1.45, "S": -0.85}, "mean_basin_volumes_Å3": {"Ag": 26.8, "Cr": 9.5, "Ge": 10.5, "S": 24.1}}, "ground_state": {"method": "r²SCAN", "program": "our DFT code", "energy_above_hull_meV_per_atom": 38, "magnetic_order": "antiferromagnetic"}, "notes_on_the_results": {"notes": ["The remaining notes are on the crystal's structure and ground state.", "Without a U, the gap in r²SCAN of a compound with moments on an open d shell can be several times too narrow."]}, "run_times": {"this_property": ["Our DFT code, r²SCAN single point with Bader charges (22 atoms, 80 k-points, spin-polarised): 45 s on 16 vCPUs (AMD EPYC)."]}}